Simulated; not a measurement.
{"formula": "Zr2Fe3Rh", "space_group": "P6_3/mmc", "property": "orbital make-up of the electronic states", "method": {"name": "r²SCAN, with Löwdin's projections of the states", "program": "our DFT code", "known_error": "In our tests on 61 crystals, our DFT code and VASP agreed within 0.05 eV on a centre and 1 point on a share nine times in ten, but another choice of orbitals often changes a share by 10 to 60% of itself, and typically moves a centre by 0.1 eV, or by 0.3 for an early metal's d and 0.7 for a metal's p."}, "notes": ["Our DFT code projects the states on free atoms' orbitals, made orthogonal by Löwdin's method, and our own script averages over energy, so counts and shares are approximate.", "A shell's centre is the mean energy of the middle 80% of its filled states, over all its element's atoms, and its marks are the means around their 10% and 90% points. Its count includes its share of the bonds, so a formally empty shell has one too.", "Energies are from the Fermi level, and states are counted down to −12 eV, or −17 for Zr 4d. A shell may have gaps between its marks, so its centre is a mean and needn't be a level. Weight in a distant band can pull a mark far out, and the centre too.", "Densities of states are of both spins, and are converged to about 5%, except beside narrow peaks and in dips. Those at the Fermi level are averaged over about 0.1 eV, so beside a steep edge they take in its tail.", "The rest of the states lies in shells that aren't named, such as most elements' outer s, or in no orbital, as between the atoms. Most metals' empty p shells aren't projected on, so their neighbours' counts and shares take in part of that weight.", "The remaining notes are on the crystal's structure and ground state.", "r²SCAN puts the magnetic metals Cr, Fe and Co too low in energy beside many of their compounds, so one that has been made can seem unstable, most of all where that element is among its competing phases.", "r²SCAN can give a metal moments that are too large, or that the real one lacks, and can choose the wrong order."], "values": {"filled_shells": {"Zr 4d": {"electrons_per_atom": 3.1, "centre_eV": -2.22, "lower_mark_eV": -4.6, "upper_mark_eV": -0.5}, "Fe 3d": {"electrons_per_atom": 6.7, "centre_eV": -2.61, "lower_mark_eV": -4.4, "upper_mark_eV": -0.8}, "Rh 4d": {"electrons_per_atom": 8.3, "centre_eV": -3.23, "lower_mark_eV": -4.7, "upper_mark_eV": -1.3}}, "states_at_the_fermi_level_per_eV_per_atom": 0.76, "mean_states_per_eV_per_atom_in_ranges_from_the_fermi_level": {"−1.5 to 0 eV": 0.97, "−0.3 to 0 eV": 0.93, "0 to 0.3 eV": 0.66, "0 to 1.5 eV": 0.97}, "shares_at_the_fermi_level_percent": {"Fe 3d": 45, "Zr 4d": 26, "Rh 4d": 12, "the rest": 16}, "states_at_the_fermi_level_per_eV_per_atom_of_its_element": {"Zr 4d": 0.59, "Fe 3d": 0.69, "Rh 4d": 0.56}}, "structure": {"cell": {"a": 4.996, "c": 8.451}, "sites": [["Zr", "4f", "1/3", "2/3", 0.064], ["Fe", "6h", 0.8278, 0.6556, 0.25], ["Rh", "2a", 0, 0, 0]], "relaxed_in": "r²SCAN", "starting_structure": "a calculated one from the Alexandria database"}, "ground_state": {"method": "r²SCAN", "program": "our DFT code", "energy_above_hull_meV_per_atom": 71, "magnetic_order": "antiferromagnetic"}, "notes_on_the_results": {"notes": ["Within 1.5 eV of the Fermi level the density of states, per eV and atom and averaged over about 0.1 eV, is highest (1.63) at −0.85 eV. It stays above half of that from −1.13 to −0.63 eV. Within 1.5 eV of the Fermi level it is lowest (0.44) at +0.30 eV."]}, "run_times": {"this_property": ["Our DFT code, r²SCAN single point with density of states (12 atoms, 320 k-points, 1,800-point k-mesh for the density of states, spin-polarised): 49 s on 16 vCPUs (AMD EPYC)."]}}